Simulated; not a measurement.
{"title": "the first reaction of H• near the Si–Si back bond of (*Si)₂SiH₂, on Si₀.₅Ge₀.₅(100)-(2×1), with one H on each dimer atom (after 1 H₂), at site 6", "sort": "an etchant's first reaction at a bond", "process": "chemical etching, by neutral molecules or atoms in a vacuum, with no ions, light or solvent", "equation": "the surface + H(g) → H (on its neighbour Si48), with none of the surface's bonds parted", "notation": "A star marks an atom that is bound to the rest of the solid, a dot a dangling bond, and (g) one molecule or atom in the gas.", "surface": "Si₀.₅Ge₀.₅(100)-(2×1), with one H on each dimer atom. The surface had already been through (*GeH)(*Si)₂SiH + H₂(g) → (*Si)₂SiH₂ + *GeH₂. Each earlier step gave the lowest such product that a search found, whatever its barrier.", "molecules": ["H, hydrogen atom"], "method": {"slab": "The slab was cut from the bulk crystal, with 7 atomic layers and an H-capped back. The lowest 2 layers and their H are held. For this record DFT relaxed all but the 32 held atoms of the slab's 82 (Ge₂₈Si₂₈H₂₆), in a periodic cell of 11.07 by 11.07 Å at 90° (1.22 nm²) that is 25 Å high. The cell's sides and the held atoms' places were set beforehand, with our DFT code, another plane-wave PAW code.", "dft": "Plane-wave PAW DFT in VASP 6.6.1, with a cutoff of 500 eV, a 2×2 mesh of k-points shifted from Γ by 0.5 and 0.5 of a step, Gaussian smearing of 0.01 eV and a dipole correction. Each gas is one molecule in a box, at the same cutoff. The PAW datasets are VASP's Ge_GW, H_GW and Si, whose projectors are applied in real space on slabs. Structures were converged on r²SCAN+rVV10's own forces, to 0.03 eV/Å unless a doubt says otherwise, by our optimiser, in which a learned potential only chooses the next point. Each energy is then a single point from a fresh start, with its total moment held at a whole number. Where a closed shell on a slab had orbitals that polarise easily, or a narrow gap, a start with opposed moments was tried too, and a triplet if that won, if the gap was narrow or, in r²SCAN+rVV10, if one atom had filled and empty levels close together. A molecule with a small gap was tried at other total moments. Other methods began from r²SCAN+rVV10's moments, and on a slab kept an open shell's total. The lowest state is given, and that search can miss a lower one. The values in HSE06-D3(BJ), rev-vdW-DF2 and RPBE are such single points on r²SCAN+rVV10's structures, and not those methods' own minima or saddles. RPBE has no dispersion term, so can put a state that dispersion binds, as it does a large adsorbed molecule, far too high. Short launches in RPBE start each run, seed its spins, and print the charges of r²SCAN+rVV10's orbitals, which they then hold still. Their energies and forces, of which VASP can warn, aren't used. HSE06's exact exchange is on VASP's coarser grid (PRECFOCK = Fast), which by an estimate puts about 1% of such cases off by 0.02 to 0.05 eV, or over 10% of a small value.", "search": "Paths were searched with the potential PET-MAD (PET-MAD-S 1.6, learned from r²SCAN without spin), with D3(BJ) added. From 3 choices of reacting atoms it relaxed 80 poses with the bonds half made, tried to climb from 5 of them to saddles, and drove the bonds from 10 other starts, and found 5 paths, repeats included. The choices were of these sorts: at the reacting atom; at its neighbour. One of the lowest paths was then tried in DFT. A lower path, or another reaction altogether, may exist. Any barrier between the gas and the path's start wasn't searched for in DFT. Beside those counts, a second search from 25 new starts, with another learned potential, offered DFT no further path. Paths that begin after some other reaction were refused.", "clusters": "A value “on a cluster” is the slab's in HSE06-D3(BJ), plus the named method's less HSE06-D3(BJ)'s on H13GeSi4, which is cut from each structure around the reacting atoms, with H on its 9 cut bonds. A gas is its own cluster. Those runs are PySCF's, all-electron and scalar-relativistic (X2C), with density fitting and no counterpoise correction. The functionals are in x2c-TZVPPall with added diffuse functions, and the VV10 and rVV10 terms are evaluated on densities that were converged without them. CCSD(T) is on restricted Hartree–Fock orbitals in x2c-TZVPPall, with a frozen core, and without the empty natural orbitals that MP2 and HSE06 hardly fill. MP2 adds those orbitals and the step to x2c-QZVPPall with diffuse functions, without extrapolating. Whatever the cluster leaves out, such as most of a molecule's binding by dispersion, stays the hybrid's. As a test of the cut, the change from r²SCAN+rVV10 to HSE06-D3(BJ) in the reaction energy differs by 0.01 eV between cluster and slab, or 1% of that value. In six steps of deposition, ωB97M-V's values on a cluster lay a mean 0.07 eV (6%) from its values on the whole slab in our DFT code, mostly binding more, and 0.19 eV (25%) for one adsorption.", "zero_point_terms": "They are harmonic, from the vibrations of 9 atoms at and around the reacting bonds, with all the others held. DFT's are from central differences of 0.03 Å, which soften the turning of an X–H, so that a free H₂'s or HF's reads up to about 200i cm⁻¹. "}, "known_errors": ["For five abstractions of H from silanes and germane by H or Br atoms in the gas, whose measured activation energies are 0.03 to 0.22 eV, r²SCAN+rVV10 and HSE06-D3(BJ) gave no barrier, and CCSD(T) on r²SCAN+rVV10's paths was 67% too low, so all missed our mark. The highest step of one atom's removal didn't predict the measured activation energies of eight whole etches of Si and SiO₂, and missed our mark. Three of those, all by halogens or their atoms, had a stage for which no path to a stable product was found, and the other five were off by 0.8 eV on average (about 80%). These checks, and any counts of repeated searches, are from calculations in our DFT code, another code. The quickest 26 of 28 steps that were searched afresh in both codes had the same sort of outcome, though in one a search found only a part of the path. Their r²SCAN+rVV10 barriers and other energies differed by a mean 0.018 eV (under 2%), and by at most 0.05 eV but for two reaction energies (0.13 and 0.28 eV), whose searches probably found different products. The other 2 weren't compared.", "In a random 44 steps with a whole barrier, a harder search from another seed moved that by a mean 0.04 eV (3%), and lowered no highest saddle by over 0.05 eV, but in two it found only a barrier 0.3 or 0.5 eV (5 or 48%) higher. Of eight with a partial or stray path, it lowered one by 1.05 eV (75% of those barriers' mean). Of 11 with no barrier, it gave a saddle in one. ", "Energies are electronic ones, extrapolated to no smearing, with no zero-point, thermal or entropy terms and no spin–orbit coupling. They hold for this slab and coverage, and the slab's size wasn't varied for this case.", "A surface that earlier steps prepared may not be in its lowest form. ", "Only this bond was searched, so the etchant may react more easily at another. "], "doubts": ["Semilocal DFT spreads an unpaired electron too widely, which usually lowers a radical's barriers, and can remove them.", "The alloy is one random arrangement, with each layer half Ge and every dimer Si–Ge, whereas Ge gathers at a real face."], "reacting_bonds": {"mechanism_searched": "A search for the cleavage of just this bond found no path from the whole etchant and surface. So this one asked only for the radical's binding to either of its atoms, and the equation tells what followed. A further try then did find a path for that cleavage, which has a record of its own.", "how_the_search_began": "at its neighbour", "bonds_to_form": ["Si48–H83"]}, "outcome": "No barrier was found along this path. DFT followed it downhill to the reacted state. It starts 0.09 eV below the reactants apart, with the gas's nearest atom 2.4 Å from one of the surface's.", "values": [{"quantity": "barrier from the path's start to its end", "definition": "No saddle was found, in r²SCAN+rVV10. The other methods didn't test that.", "eV": {"r²SCAN+rVV10": 0.0}}, {"quantity": "reaction energy", "definition": "The energy of the path's end less that of the reactants apart. It's negative where the step releases energy. The product is the minimum in which this path ends, and may not be the lowest.", "eV": {"r²SCAN+rVV10": -0.8, "CCSD(T) on a cluster": -0.55, "HSE06-D3(BJ)": -0.66, "rev-vdW-DF2": -0.94, "RPBE": -0.69, "ωB97M-V on a cluster": -0.59}, "agreement": "The slab's 3 methods with dispersion agree on the sign, and span 0.28 eV, or 35% of r²SCAN+rVV10's value. RPBE, without dispersion, has the same sign as r²SCAN+rVV10.", "zero_point_term_to_add_eV": {"r²SCAN+rVV10": 0.15}}], "states": {"about": "All of these are r²SCAN+rVV10's, unless a key names another method. An atom's number is its place in the cell, and a bonded neighbour is any atom within about 1.3 times the sum of the covalent radii, which at a saddle can be a mere contact. Energies count from the surface before the step, with any arriving gas far away. Stiff vibrations are the harmonic ones above 1300 cm⁻¹, of the atoms around the reacting bonds alone. An atom's moment is that within its Voronoi cell. A slab's gap and edges are those of the whole thin slab at its k-points, surface states and underside included, so they aren't the material's own. Those points omit Γ, so they can overstate even the slab's gap, and serve only to compare states. The dipole is the whole cell's, and is positive where its positive end is on top. Bader's charges are left out where their basins were doubtful, and on a slab with covalent bonds between like atoms, where their signs can mislead. Hirshfeld's are on another scale, and are usually several times smaller. ", "in_order": [{"state": "the surface before the step", "is": "a minimum", "stiff_vibrations_per_cm": [2082, 2154, 2190], "bonded_neighbours_Å": {"Si48": "Si55 2.35, Si35 2.36, Si40 2.39, Ge56 2.41"}, "hirshfeld_charges_e": {"Si48": 0.01}, "gap_eV": {"r²SCAN+rVV10": 1.76, "HSE06-D3(BJ)": 2.15}, "band_edges_from_the_vacuum_eV": {"r²SCAN+rVV10": {"highest_filled": -5.07, "lowest_empty": -3.31}, "HSE06-D3(BJ)": {"highest_filled": -5.28, "lowest_empty": -3.13}}, "dipole_e_Å": 0.01}, {"state": "the arriving gas", "is": "an atom of H", "bonded_neighbours_Å": {"H83": "none"}, "hirshfeld_charges_e": {"H83": 0.0}, "moments_muB": {"molecule": 1.0, "H83": 1.0}}, {"state": "the path's start", "is": "no minimum, but the point from which DFT's free relaxation began, as the potential's search placed it", "energy_eV": -0.09, "lengths_Å": {"Si48–H83": 3.97}}, {"state": "the path's end", "is": "a minimum", "energy_eV": -0.8, "lengths_Å": {"Si48–H83": 1.55}, "stiff_vibrations_per_cm": [1796, 2068, 2156, 2186], "bonded_neighbours_Å": {"Si48": "H83 1.55, Si55 2.36, Si40 2.40, Si35 2.76, Ge56 2.45", "H83": "Si48 1.55"}, "hirshfeld_charges_e": {"Si48": 0.01, "H83": -0.07}, "moments_muB": {"cell": 1.0, "Si35": 0.33, "H83": 0.15, "Ge56": 0.11}, "gap_eV": {"r²SCAN+rVV10": 0.5, "HSE06-D3(BJ)": 0.81}, "dipole_e_Å": -0.04}]}, "structures": {"about": "Positions in Å of the reacting groups and the atoms that hold them, with the vacuum along +z. The minima and saddles are r²SCAN+rVV10's. The slab is periodic in its plane, so two bonded atoms may be printed a cell apart.", "the path's start": "Si35 2.72 -0.05 12.44; Si40 0.05 2.79 12.56; Si48 1.42 1.33 13.84; Si55 -0.08 0.11 15.19; Ge56 3.25 2.18 15.16; H83 0.59 2.65 17.50", "the path's end": "Si35 2.71 0.00 12.50; Si40 0.01 2.80 12.52; Si48 1.25 1.61 14.20; Si55 -0.15 0.05 15.28; Ge56 3.41 2.12 15.23; H83 0.82 2.73 15.17"}, "run_times": ["search for the lowest product with the learned potential PET-MAD and D3(BJ), 2 runs (82 to 83 atoms): 132 to 160 s each on 16 vCPUs (AMD EPYC, Intel Xeon).", "relaxations with the learned potential PET-MAD and D3(BJ) (82 atoms): 133 s on 8 vCPUs (AMD EPYC).", "search for the step's paths with the learned potential PET-MAD and D3(BJ), 2 runs (83 atoms): 513 to 1,763 s each on 16 vCPUs (AMD EPYC, Intel Xeon).", "starts for a second search with the learned potential PET-MAD and D3(BJ), 2 runs (83 atoms): 151 to 232 s each on 8 vCPUs (AMD EPYC, Intel Xeon).", "searches for saddles and their ends with a learned potential, and not DFT, 2 runs (83 atoms): 40 to 143 s each on one shared H100.", "single points of a molecule or a capped cluster in HSE06-D3(BJ), ωB97M-V, r²SCAN+rVV10, in a triple-zeta basis, in PySCF, 5 runs (1 to 21 atoms): 7 to 375 s each on 8 vCPUs (AMD EPYC, Intel Xeon).", "CCSD(T) of a molecule or a capped cluster in a triple-zeta basis, with MP2 in a quadruple-zeta one, in PySCF, 2 runs (1 to 17 atoms): 4 to 266 s each on 8 vCPUs (AMD EPYC).", "CCSD(T) of a molecule or a capped cluster in a triple-zeta basis, with MP2 in a quadruple-zeta one, in PySCF, 3 runs (18 to 21 atoms): 422 to 2,775 s each on 16 vCPUs (AMD EPYC).", "search for open lines to the bond with the learned potential PET-MAD and D3(BJ) (83 atoms): 323 s on 16 vCPUs (AMD EPYC).", "first guesses at the step's saddles with the learned potential PET-MAD and D3(BJ) (83 atoms): 179 s on 16 vCPUs (AMD EPYC).", "relaxations with a learned potential, and not DFT (83 atoms): 15 s on one shared H100.", "checks of the proposed structures with the learned potential PET-MAD and D3(BJ) (83 atoms): 19 s on 8 vCPUs (AMD EPYC).", "search for an intact product with the learned potential PET-MAD and D3(BJ) (83 atoms): 302 s on 16 vCPUs (AMD EPYC)."]}